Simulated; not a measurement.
{"material": "amorphous Ta₀.₆Zr₀.₄O₂.₃ on 4H-SiC", "family": "amorphous insulators on GaN and silicon carbide", "design": {"channel": "4H-SiC", "host": "Ta", "guest": "Zr", "share": 0.4, "nitrogen": 0}, "what": "one cell of amorphous Ta₀.₆Zr₀.₄O₂.₃", "formula": "Ta18Zr12O69", "method": "Quenched from the melt with the learned potential PET-MAD, which also gave the vibrations, and relaxed with its cell in r²SCAN (our DFT code). The gap with vibrations is from one snapshot, so its difference from the gap at rest is noisy. A gap is at Γ. It passes over one filled level for every 20 anions, and up to as many empty ones that are spread over fewer than ten atoms. The optical permittivity is from r²SCAN in VASP.", "check_against_measurements": {"summary": "Barriers for holes were compared with 18 photoemission values from three groups, mostly of simple oxides on GaN. A change of insulator within one group's values was 0.63 eV off, against 1.03 eV for predicting no change, but among the metal oxides alone it was hardly better than predicting no change. Barriers for electrons failed the same check (1.6 eV off, no better than no change), and oxynitrides, the interface's own dipole and the other properties are unchecked.", "properties": {"barrier for holes": {"bar": "missed, with an error in a change of 0.63 eV, where 0.5 was allowed and predicting no change gives 1.03", "least_change_taken_as_resolved": "0.65 eV"}}, "failed": {"barrier for electrons": "an error in a change of 1.63 eV, against a bar of 0.50 and 1.60 for predicting no change"}}, "known_limit": "Against 12 measured cases on GaN and SiC, ten of this method's conduction edges were within about 0.8 eV, as often high as low. MgO's was about 3 eV too low, and that of an oxide of Al and Ti 1.5 eV too high. So a change in the barrier for electrons between insulators was no better than predicting none.", "caveats": ["By our own rule, a cell is partly crystallised if its cations' strongest Bragg peak is over half a perfect crystal's. Glassy ones have 0.15 to 0.4 of it, and some lie between.", "The hybrid's gaps of these glasses can miss those of real films by about 2 eV either way. Silica's is 9.9 eV against a measured 8.9 (Afanas'ev and Stesmans, 2000), and MgO's barriers on GaN are 2.3 eV for holes and 0.1 for electrons, against a measured 1.2 and 2.8 (Supardan and colleagues, 2019)."], "quench_ps": 14.4, "partly_crystallised": false, "density_g_cm3": 6.756, "optical_permittivity_zz": 4.318, "gap_ev": {"r2scan": 3.945, "hse06": 5.031, "dielectric_dependent_pbe0": 5.628, "dielectric_dependent_pbe0_with_vibrations": 5.302}, "cations": {"Ta": {"anions_around": 5.944, "median_bond_angstrom": 1.977}, "Zr": {"anions_around": 6.25, "median_bond_angstrom": 2.117}}, "largest_force_left_ev_angstrom": 0.03, "structure_from_learned_potential": {"lattice_angstrom": [[11.051, 0.0, 0.0], [0.0, 11.051, 0.0], [0.0, 0.0, 11.051]], "sites_fractional": [["Ta", 0.0928, 0.1319, 0.4979], ["O", 0.0622, 0.2162, 0.9953], ["O", 0.9679, 0.1707, 0.6245], ["O", 0.051, 0.9628, 0.0966], ["Ta", 0.3592, 0.9588, 0.3641], ["Zr", 0.6358, 0.182, 0.4339], ["Zr", 0.2604, 0.0004, 0.8423], ["Ta", 0.3858, 0.8126, 0.6539], ["O", 0.9809, 0.2959, 0.4215], ["O", 0.2193, 0.8377, 0.7445], ["O", 0.366, 0.636, 0.3682], ["Zr", 0.783, 0.8492, 0.7867], ["O", 0.6956, 0.0085, 0.3927], ["O", 0.6488, 0.8019, 0.9122], ["O", 0.5263, 0.2702, 0.5569], ["Zr", 0.9641, 0.884, 0.544], ["Zr", 0.5061, 0.672, 0.26], ["O", 0.5469, 0.8192, 0.5959], ["Ta", 0.8832, 0.3548, 0.2786], ["O", 0.7453, 0.1613, 0.5921], ["O", 0.9921, 0.4161, 0.6451], ["O", 0.2238, 0.5027, 0.5359], ["O", 0.5334, 0.5438, 0.1039], ["O", 0.5666, 0.4836, 0.3279], ["O", 0.3467, 0.6982, 0.1172], ["Ta", 0.2739, 0.4942, 0.3692], ["O", 0.7994, 0.8654, 0.1753], ["O", 0.3394, 0.1397, 0.7127], ["Zr", 0.0732, 0.7397, 0.8025], ["Ta", 0.8795, 0.302, 0.5762], ["Ta", 0.3668, 0.2208, 0.5344], ["O", 0.3472, 0.4526, 0.1985], ["O", 0.653, 0.677, 0.3841], ["O", 0.8373, 0.1639, 0.8762], ["Ta", 0.5137, 0.1202, 0.1179], ["Ta", 0.3505, 0.5381, 0.0455], ["O", 0.4956, 0.8523, 0.3462], ["Ta", 0.3843, 0.2613, 0.8373], ["O", 0.9925, 0.3748, 0.1533], ["O", 0.25, 0.1083, 0.4228], ["Ta", 0.0659, 0.3829, 0.9815], ["O", 0.2447, 0.8866, 0.2634], ["O", 0.3765, 0.6485, 0.6682], ["O", 0.9789, 0.0324, 0.4021], ["O", 0.4653, 0.0856, 0.4573], ["O", 0.5539, 0.237, 0.8151], ["Zr", 0.8161, 0.5206, 0.7724], ["O", 0.7417, 0.383, 0.1701], ["O", 0.5555, 0.237, 0.2703], ["O", 0.0888, 0.0195, 0.8717], ["O", 0.1187, 0.5316, 0.3242], ["O", 0.5677, 0.7937, 0.1254], ["Zr", 0.9819, 0.6628, 0.36], ["O", 0.7822, 0.8665, 0.6036], ["O", 0.7804, 0.3415, 0.7182], ["Zr", 0.448, 0.8098, 0.975], ["Ta", 0.7078, 0.1713, 0.7644], ["O", 0.7416, 0.3586, 0.4611], ["O", 0.3579, 0.3771, 0.6912], ["O", 0.8619, 0.8153, 0.3952], ["O", 0.8946, 0.1179, 0.1284], ["O", 0.8799, 0.6836, 0.8176], ["O", 0.3966, 0.0618, 0.2168], ["O", 0.531, 0.9929, 0.0001], ["O", 0.3168, 0.8826, 0.5145], ["O", 0.9636, 0.8729, 0.7315], ["Zr", 0.6689, 0.844, 0.4618], ["O", 0.7968, 0.5712, 0.5891], ["Ta", 0.6781, 0.5243, 0.4764], ["Ta", 0.5767, 0.3909, 0.1814], ["O", 0.1848, 0.5035, 0.0242], ["Ta", 0.9599, 0.0777, 0.977], ["O", 0.4271, 0.895, 0.8025], ["Ta", 0.6919, 0.9034, 0.054], ["O", 0.6796, 0.0096, 0.7708], ["O", 0.4015, 0.4231, 0.9127], ["O", 0.0461, 0.7284, 0.5155], ["Zr", 0.4756, 0.5263, 0.7581], ["O", 0.108, 0.7466, 0.9741], ["O", 0.0513, 0.7416, 0.2176], ["Zr", 0.8436, 0.0201, 0.2727], ["O", 0.557, 0.5174, 0.584], ["O", 0.34, 0.3367, 0.413], ["O", 0.4161, 0.6445, 0.9026], ["O", 0.336, 0.1465, 0.9497], ["O", 0.135, 0.5744, 0.7568], ["O", 0.6465, 0.5376, 0.8144], ["O", 0.1131, 0.9964, 0.5866], ["Ta", 0.1519, 0.8361, 0.1171], ["O", 0.6703, 0.0557, 0.155], ["O", 0.8622, 0.5175, 0.3395], ["Ta", 0.1665, 0.4273, 0.6774], ["O", 0.8351, 0.9388, 0.9475], ["O", 0.1794, 0.3428, 0.8395], ["O", 0.1841, 0.2631, 0.5817], ["O", 0.7977, 0.1999, 0.3192], ["O", 0.5187, 0.2806, 0.0532], ["O", 0.9348, 0.4437, 0.9034], ["O", 0.2892, 0.9036, 0.0021]]}, "structure_after_r2scan": {"lattice_angstrom": [[10.822, 0.241, 0.141], [0.241, 11.234, -0.054], [0.141, -0.054, 11.036]], "sites_fractional": [["Ta", 0.0871, 0.1314, 0.5023], ["O", 0.0535, 0.2179, 0.9758], ["O", 0.9715, 0.1829, 0.6359], ["O", 0.0299, 0.9598, 0.1183], ["Ta", 0.3601, 0.9612, 0.3643], ["Zr", 0.6403, 0.1756, 0.4322], ["Zr", 0.2633, 0.001, 0.847], ["Ta", 0.3886, 0.8109, 0.6524], ["O", 0.9818, 0.2873, 0.4236], ["O", 0.2204, 0.839, 0.7469], ["O", 0.3616, 0.6355, 0.3624], ["Zr", 0.7794, 0.8586, 0.7812], ["O", 0.707, 0.005, 0.3878], ["O", 0.6493, 0.8058, 0.9087], ["O", 0.5278, 0.2626, 0.5608], ["Zr", 0.9701, 0.8799, 0.5408], ["Zr", 0.5079, 0.6719, 0.2595], ["O", 0.5538, 0.8129, 0.5927], ["Ta", 0.8799, 0.3478, 0.2802], ["O", 0.7518, 0.1668, 0.589], ["O", 0.9863, 0.4238, 0.6499], ["O", 0.2219, 0.5044, 0.5333], ["O", 0.5336, 0.5424, 0.1018], ["O", 0.5631, 0.4867, 0.3285], ["O", 0.3411, 0.6991, 0.1165], ["Ta", 0.2822, 0.4895, 0.3658], ["O", 0.7992, 0.8645, 0.1791], ["O", 0.3365, 0.1425, 0.7135], ["Zr", 0.0754, 0.7422, 0.8064], ["Ta", 0.8764, 0.3095, 0.5805], ["Ta", 0.3661, 0.2178, 0.5358], ["O", 0.3577, 0.4447, 0.1957], ["O", 0.6562, 0.6749, 0.3792], ["O", 0.8277, 0.1659, 0.8757], ["Ta", 0.5138, 0.1225, 0.121], ["Ta", 0.3509, 0.5411, 0.0429], ["O", 0.5011, 0.8527, 0.3423], ["Ta", 0.3668, 0.2658, 0.8383], ["O", 0.9963, 0.3678, 0.1553], ["O", 0.2499, 0.1082, 0.4279], ["Ta", 0.0627, 0.3827, 0.9863], ["O", 0.2465, 0.8933, 0.2631], ["O", 0.3784, 0.6499, 0.6654], ["O", 0.9815, 0.0287, 0.4026], ["O", 0.4699, 0.0819, 0.4574], ["O", 0.5451, 0.2442, 0.8136], ["Zr", 0.8213, 0.5275, 0.7713], ["O", 0.7391, 0.3787, 0.1749], ["O", 0.5561, 0.2374, 0.2722], ["O", 0.0858, 0.0062, 0.8833], ["O", 0.124, 0.5184, 0.3192], ["O", 0.569, 0.7857, 0.121], ["Zr", 0.9869, 0.6536, 0.3633], ["O", 0.7843, 0.8753, 0.5979], ["O", 0.7731, 0.3469, 0.7223], ["Zr", 0.4501, 0.8054, 0.9739], ["Ta", 0.7012, 0.1779, 0.7599], ["O", 0.7425, 0.3576, 0.4573], ["O", 0.3548, 0.3784, 0.687], ["O", 0.867, 0.8024, 0.3959], ["O", 0.8939, 0.1371, 0.1258], ["O", 0.8806, 0.6878, 0.8122], ["O", 0.3952, 0.0684, 0.2231], ["O", 0.5265, 0.989, 0.0089], ["O", 0.3198, 0.8842, 0.5152], ["O", 0.9636, 0.8726, 0.7289], ["Zr", 0.6767, 0.843, 0.4532], ["O", 0.7963, 0.5692, 0.5855], ["Ta", 0.6809, 0.5247, 0.4708], ["Ta", 0.5671, 0.3888, 0.1836], ["O", 0.1853, 0.4962, 0.0308], ["Ta", 0.9507, 0.0834, 0.9736], ["O", 0.4287, 0.8932, 0.8025], ["Ta", 0.6906, 0.9001, 0.0572], ["O", 0.6748, 0.019, 0.768], ["O", 0.4031, 0.426, 0.9101], ["O", 0.0549, 0.7227, 0.5135], ["Zr", 0.4754, 0.5233, 0.7544], ["O", 0.1068, 0.7512, 0.9792], ["O", 0.0643, 0.7357, 0.2257], ["Zr", 0.8585, 0.0209, 0.2598], ["O", 0.5566, 0.5112, 0.5801], ["O", 0.3441, 0.3321, 0.4125], ["O", 0.4116, 0.6442, 0.9016], ["O", 0.3276, 0.1494, 0.9503], ["O", 0.137, 0.5745, 0.7606], ["O", 0.6451, 0.5481, 0.8089], ["O", 0.1083, 0.9967, 0.5896], ["Ta", 0.1488, 0.8374, 0.1226], ["O", 0.6755, 0.0553, 0.1511], ["O", 0.8634, 0.5105, 0.3423], ["Ta", 0.1675, 0.4305, 0.6735], ["O", 0.8303, 0.944, 0.9477], ["O", 0.1852, 0.3443, 0.8402], ["O", 0.1817, 0.2663, 0.5811], ["O", 0.8011, 0.195, 0.3199], ["O", 0.5164, 0.2784, 0.0555], ["O", 0.9325, 0.4513, 0.9103], ["O", 0.2874, 0.9046, 0.0051]]}, "run_times": ["r²SCAN and HSE06 on the channel's crystal in our DFT code (8 atoms): 8 s on 16 vCPUs (Intel Xeon).", "melt, quench and vibrations of the glass with PET-MAD, 6 runs (99 atoms): 1,758 to 2,033 s each on 4 vCPUs (AMD EPYC).", "r²SCAN relaxation of the glass in our DFT code, 6 runs (99 atoms): 160 to 727 s each on 16 vCPUs (AMD EPYC, Intel Xeon).", "levels of the glass in our DFT code, once with HSE06 and twice with dielectric-dependent PBE0, 6 runs (99 atoms): 276 to 419 s each on 16 vCPUs (AMD EPYC, Intel Xeon).", "melt and quench of the insulator on the channel with PET-MAD, 10 runs (279 atoms): 811 to 1,523 s each on 16 vCPUs (AMD EPYC).", "r²SCAN relaxation of the stack in our DFT code, 10 runs (375 atoms): 249 to 514 s each on 16 vCPUs (Intel Xeon)."]}